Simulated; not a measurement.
{"formula": "W2Mo", "space_group": "I4/mmm", "property": "orbital make-up of the electronic states", "method": {"name": "r²SCAN, with Löwdin's projections of the states", "program": "our DFT code", "known_error": "In our tests on 61 crystals, our DFT code and VASP agreed within 0.05 eV on a centre and 1 point on a share nine times in ten, but another choice of orbitals often changes a share by 10 to 60% of itself, and typically moves a centre by 0.1 eV, or by 0.3 for an early metal's d and 0.7 for a metal's p."}, "notes": ["Our DFT code projects the states on free atoms' orbitals, made orthogonal by Löwdin's method, and our own script averages over energy, so counts and shares are approximate.", "A shell's centre is the mean energy of the middle 80% of its filled states, over all its element's atoms, and its marks are the means around their 10% and 90% points. Its count includes its share of the bonds, so a formally empty shell has one too.", "Energies are from the Fermi level, and states are counted down to −17 eV. A shell may have gaps between its marks, so its centre is a mean and needn't be a level. Weight in a distant band can pull a mark far out, and the centre too.", "Densities of states are of both spins, and are converged to about 5%, except beside narrow peaks and in dips. Those at the Fermi level are averaged over about 0.1 eV, so beside a steep edge they take in its tail.", "The rest of the states lies in shells that aren't named, such as most elements' outer s, or in no orbital, as between the atoms. Most metals' empty p shells aren't projected on, so their neighbours' counts and shares take in part of that weight.", "These states are calculated without spin–orbit coupling, which would split W 5d."], "structure": {"cell": {"a": 3.162, "c": 9.49}, "sites": [["W", "4e", 0, 0, 0.3335], ["Mo", "2a", 0, 0, 0]], "relaxed_in": "r²SCAN", "starting_structure": "a calculated one from the Alexandria database"}, "values": {"filled_shells": {"W 5d": {"electrons_per_atom": 4.9, "centre_eV": -3.19, "lower_mark_eV": -5.3, "upper_mark_eV": -1.3}, "Mo 4d": {"electrons_per_atom": 5.2, "centre_eV": -3.12, "lower_mark_eV": -5.3, "upper_mark_eV": -1.3}}, "states_at_the_fermi_level_per_eV_per_atom": 0.43, "mean_states_per_eV_per_atom_in_ranges_from_the_fermi_level": {"−1.5 to 0 eV": 0.47, "−0.3 to 0 eV": 0.41, "0 to 0.3 eV": 0.5, "0 to 1.5 eV": 0.74}, "shares_at_the_fermi_level_percent": {"W 5d": 55, "Mo 4d": 31, "the rest": 14}, "states_at_the_fermi_level_per_eV_per_atom_of_its_element": {"W 5d": 0.35, "Mo 4d": 0.4}}, "ground_state": {"method": "r²SCAN", "program": "our DFT code", "energy_above_hull_meV_per_atom": 2, "magnetic_order": "none"}, "notes_on_the_results": {"notes": ["Within 1.5 eV of the Fermi level the density of states, per eV and atom and averaged over about 0.1 eV, is highest (1.02) at the upper end of that range. Within 1.5 eV of the Fermi level it is lowest (0.36) at −0.85 eV."]}, "run_times": {"this_property": ["Our DFT code, r²SCAN single point with density of states (3 atoms, 12×12×12 k-mesh, 22×22×22 k-mesh for the density of states): 40 s on 4 vCPUs (Intel Xeon)."]}}